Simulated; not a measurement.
{"formula": "K2BaCu(NO2)6", "space_group": "Fmmm", "property": "refractive index and optical absorption", "method": {"name": "r²SCAN by independent particles, moved to HSE06's gap, without excitons, local fields, phonons or spin–orbit coupling", "program": "dft", "known_error": "We have no test on magnets, and in our tests on 54 other crystals with direct gaps over 1.2 eV, it missed the refractive index measured below the gap by 3% on average."}, "notes": ["The onsets share the error of HSE06's gap. In our tests on nine magnetic oxides of copper, HSE06's gap was always wider than the measured one, by 1.4 eV on average.", "Coordinates of k are in the reciprocal axes of the conventional cell.", "The remaining notes are on the crystal's structure and ground state.", "r²SCAN can choose the wrong magnetic order, or give one to a crystal that really has none."], "caution": "Some of these results are doubtful; see the notes after them.", "structure": {"cell": {"a": 10.621, "b": 10.666, "c": 11.197}, "sites": [["K", "8f", 0.25, 0.25, 0.25], ["Ba", "4a", 0, 0, 0], ["Cu", "4b", 0, 0, 0.5], ["N", "8g", 0.3095, 0, 0], ["N", "8h", 0, 0.3097, 0], ["N", "8i", 0, 0, 0.294], ["O", "16m", 0, 0.1001, 0.2351], ["O", "16n", 0.2496, 0, 0.0955], ["O", "16o", 0.1007, 0.25, 0]], "relaxed_in": "r²SCAN", "starting_structure": "a measured one from the Crystallography Open Database"}, "values": {"refractive_index_at_long_wavelengths": 1.66, "electronic_permittivity": 2.76, "refractive_index_at_589_nm": 1.7, "refractive_index_at_589_nm_by_polarisation": {"along a": 1.73, "along b": 1.73, "along c": 1.64}, "birefringence_at_long_wavelengths": 0.071, "birefringence_at_589_nm": 0.086, "abbe_number": null, "onset_of_direct_absorption_at_1_per_μm_eV": 2.77, "onset_above_band_gap_eV": 0.07, "onset_of_direct_absorption_at_10_per_μm_eV": 4.36, "direct_absorption_at_589_nm_per_μm": 0, "efficiency_of_an_ideal_solar_cell_0.5_μm_thick_by_direct_absorption_percent": 4.1}, "ground_state": {"method": "r²SCAN", "program": "dft", "energy_above_hull_meV_per_atom": 159, "magnetic_order": "ferromagnetic", "kind_of_order_is_decided_in_this_method": false}, "notes_on_the_results": {"notes": ["Every transition is moved up by 2.06 eV, which makes the least direct gap 2.74 eV, as in HSE06. The band gap in HSE06 is 2.70 eV, and without phonons nothing is absorbed between the two.", "The transition across r²SCAN's least direct gap, at a point near k = (1, 0, 0.44), is weak: its Kane energy 2|p|²/m is 0.02 eV, as a mean over polarisations (0.00 along a, 0.00 along b and 0.05 along c). The first transition at that point whose mean Kane energy is 1 eV or more lies 1.62 eV higher.", "Some polarisation reaches 1 per μm at 2.74 eV, and at 2.85 eV all of them do, a spread of 0.11 eV. By axis, it is first reached at 2.85 eV along a, 2.84 eV along b and 2.74 eV along c.", "Up to 10 eV, the mean ε₂, smoothed, has peaks of 2.5 at 4.6 eV, 0.65 at 5.7 eV and 8.3 at 7.4 eV.", "The mean index rises by 0.0391 from 656 to 486 nm, for an Abbe number of 17.9, which doesn't count, since the crystal absorbs at or near those wavelengths.", "Sunlight (AM1.5G) offers 4.0 mA/cm² above the band gap of 2.70 eV, of which a film 500 nm thick on a mirror, with no reflection at its front, absorbs 1.9. With only the radiative loss of a perfect absorber with that gap, a film's efficiency would be 4.1%. That is as uncertain as the absorption near the edge.", "The shift exceeds the gap that it corrects, so the strength of the absorption near the edge is uncertain. Where that absorption is strong, the index is uncertain too, even at long wavelengths. In a magnet one shift for all transitions is crude, and those within an ion's own shell, which colour many such crystals, are missing.", "The remaining notes are on the crystal's structure and ground state.", "The magnetic order is undecided, since the lowest states are too close to rank with confidence. The spins lie 7.5 Å or more apart and hardly couple, so they would be paramagnetic at all but the lowest temperatures.", "The gap depends on the order: in r²SCAN and on the same k-points, another state, with opposed spins and no net moment, has a gap that is 0.08 eV wider.", "Without a U, the gap in r²SCAN of a compound with moments on an open d shell can be several times too narrow."]}, "run_times": {"this_property": ["HSE06 single point with band energies (22 atoms, 3×3×3 k-mesh, bands at 5 k-points, spin-polarised): 63 s on 16 vCPUs (AMD EPYC).", "r²SCAN single point with independent-particle optics, 2 runs (22 atoms, 128 k-points, spin-polarised): 35 s (1 k-point for the optics, 34 empty bands) and 13 min (73 empty bands) on 16 vCPUs (AMD EPYC).", "Together these used 3.8 vCPU-hours."]}}